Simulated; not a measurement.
{"formula": "Ga2AsP", "space_group": "R3m", "property": "point defect", "of": {"defect": "As on P's site"}, "method": {"name": "HSE06 supercell at one k-point, with the atoms held where r²SCAN left them after a search in PBEsol, and corrected for its size", "program": "VASP 6.6.1, with our DFT code for the band gap and the permittivities, and pydefect 0.10.1 for the correction", "known_error": "This sort of defect wasn't checked systematically, but donors' levels deeper than 0.1 eV were 0.3 eV from measured ones on average, and anion vacancies' 0.5 eV."}, "notes": ["Charges from +2 to −2 were calculated, in a supercell of 48 atoms whose images lie 10.4 Å apart. There, at one mean-value k-point, away from Γ, VASP relaxed 13 defect structures with PBEsol, and then, with r²SCAN, the best at each charge that the defect held. A relaxation stops, often at its first step in the second functional, once it is predicted to gain under 4 meV more in the first or 8 meV in the second, and that gain is counted. One that runs out of steps may have up to 50 meV left. The size correction (after Kumagai and Oba) uses a static permittivity of 12.3 to 12.4 by axis.", "VASP then ran HSE06 on one of the defect's structures and on the perfect cell, with the atoms held. Those are the states that were stable in r²SCAN or might become so, and the hybrid hasn't tested any other charge. The valence-band top is the perfect cell's highest level, moved by r²SCAN's step from its k-point to the true top, and the gap of 1.9 eV is HSE06's by our DFT code.", "An electron that might trap itself beside it wasn't sought. Only the nearest neighbours are listed, so longer bonds may be left out.", "The remaining notes are on the crystal's structure and ground state.", "The gap in r²SCAN is typically 20 to 30% too narrow, by our tests."], "caution": "The crystal's structure or ground state is in some doubt; see the notes after the results.", "values": {"host_band_gap_eV": 1.85, "stable_charges": [0], "transition_levels": []}, "structure": {"cell": {"a": 3.93, "c": 19.261}, "sites": [["Ga", "3a", 0, 0, 0], ["Ga", "3a", 0, 0, 0.4952], ["As", "3a", 0, 0, 0.6224], ["P", "3a", 0, 0, 0.1226]], "relaxed_in": "r²SCAN", "starting_structure": "a calculated one from the Materials Project"}, "ground_state": {"method": "r²SCAN", "program": "our DFT code", "energy_above_hull_meV_per_atom": 10, "magnetic_order": "none"}, "notes_on_the_results": {"notes": ["The defect is neutral at every Fermi level, with no level found in the gap. No positive state was found to be stable in the gap. No negative state was found to be stable in the gap.", "Counting from the valence-band top, the study from r²SCAN's energies, in the same gap, has no level in the gap.", "At a charge of 0, it has 4 Ga at 2.43 to 2.45 Å, where P had 4 Ga at 2.36 to 2.39 Å.", "The remaining notes are on the crystal's structure and ground state.", "Another structure of this formula, one from Alexandria in space group I-42d, lies 6 meV per atom below the crystal."]}, "run_times": {"this_property": ["Our DFT code, r²SCAN single point (4 atoms, 108 k-points): 2 s on 4 vCPUs (AMD EPYC 9R45).", "Our DFT code, HSE06 single point with band energies (4 atoms, 196 k-points, bands at 1 k-point): 16 s on 16 vCPUs (AMD EPYC).", "Our DFT code, r²SCAN single point with band energies (4 atoms, 256 k-points, bands at 4 k-points): 5 s on 4 vCPUs (Intel Xeon 6975P-C).", "Our DFT code, r²SCAN DFPT Γ-point phonons, permittivity and Born charges with their ground state (4 atoms, 256 k-points, 864-point k-mesh for the density and further k-points of its own for the field's response): 1.8 min on 4 vCPUs (AMD EPYC).", "pydefect, finite-size charge corrections, 12 runs: 2 to 3 s each on 4 vCPUs, summing to 30 s.", "Its runs, timed or not, include those on the perfect crystal, and the semilocal search for the defect's structures."]}}